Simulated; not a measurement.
{"formula": "NiIr2", "space_group": "I4/mmm", "property": "Bader charges", "method": {"name": "r²SCAN, with Bader's analysis of the density", "program": "our DFT code", "known_error": "In our tests on over 100 crystals, our DFT code's and VASP's mean charges of an element differed by 0.01 e in the median, and by about 0.3 e at most, in perchlorates, where our DFT code's match a calculation with all the electrons."}, "notes": ["A Bader charge is not an oxidation state: in a salt it's usually smaller, and in an alloy it also counts how the atoms share the space.", "Our own script averages the atoms' charges, and gives any maximum of the density on a bond between two like atoms of a non-metal or metalloid to those atoms.", "Electrons between the atoms, as in an electride, count as an atom's unless the density has a maximum there.", "The values leave out spin–orbit coupling."], "values": {"mean_charges_e": {"Ni": 0.28, "Ir": -0.14}, "mean_basin_volumes_Å3": {"Ni": 9.7, "Ir": 14.7}}, "structure": {"cell": {"a": 2.691, "c": 10.809}, "sites": [["Ni", "2a", 0, 0, 0], ["Ir", "4e", 0, 0, 0.3369]], "relaxed_in": "r²SCAN", "starting_structure": "a calculated one from the Alexandria database"}, "ground_state": {"method": "r²SCAN", "program": "our DFT code", "energy_above_hull_meV_per_atom": 55, "magnetic_order": "none"}, "notes_on_the_results": {"notes": ["The remaining notes are on the crystal's structure and ground state.", "Another structure of this formula, one from Alexandria in space group Immm, lies 47 meV per atom below the crystal."]}, "run_times": {"this_property": ["Our DFT code, r²SCAN single point with Bader charges (3 atoms, 6,561 k-points): 20 s on 4 vCPUs (AMD EPYC)."]}}